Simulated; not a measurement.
{"formula": "LuMg3Rh4", "space_group": "R-3m", "property": "electric field gradients and quadrupole couplings", "method": {"name": "r²SCAN", "program": "dft", "known_error": "In our tests on 74 crystals, 83 quadrupole couplings of various elements lay typically 10% from the measured ones, and within 25% four times in five, though small ones can be far off."}, "notes": ["The gradients are for atoms at rest. Vzz is the tensor's principal value of largest size. A coupling is the size of eQVzz/h, for the isotope's tabulated quadrupole moment Q (Stone, IAEA, INDC(NDS)-0833, 2021). A site's number counts its element's sites in the structure's order.", "Spin–orbit coupling is left out, which can move the gradients at and beside Lu. In our tests it moved some heavy elements' by next to nothing, and Bi's in Bi₂Se₃ by over half."], "caution": "Some of these results are doubtful; see the notes after them.", "values": {"sites": {"Lu": {"Vzz_1e21_V_per_m2": 0.18, "asymmetry": 0.0, "isotope": "175Lu", "quadrupole_coupling_size_MHz": 14.9, "highest_NQR_line_MHz": 3.2}, "Mg1": {"Vzz_1e21_V_per_m2": -0.13, "asymmetry": 0.0, "Vzz_axis": "along c (towards a neighbouring Rh)", "isotope": "25Mg", "quadrupole_coupling_size_MHz": 0.63, "highest_NQR_line_MHz": 0.189}, "Mg2": {"Vzz_1e21_V_per_m2": 0.05, "asymmetry": 0.0, "Vzz_axis": "along c (towards a neighbouring Rh)", "isotope": "25Mg", "quadrupole_coupling_size_MHz": 0.231, "highest_NQR_line_MHz": 0.069}, "Rh1": {"Vzz_1e21_V_per_m2": 2.64, "asymmetry": 0.0}, "Rh2": {"Vzz_1e21_V_per_m2": -2.72, "asymmetry": 0.0}}}, "structure": {"cell": {"a": 4.461, "c": 21.883}, "sites": [["Lu", "3a", 0, 0, 0], ["Mg", "3b", 0, 0, 0.5], ["Mg", "6c", 0, 0, 0.2468], ["Rh", "6c", 0, 0, 0.1261], ["Rh", "6c", 0, 0, 0.3769]], "relaxed_in": "r²SCAN", "starting_structure": "a guess, made by putting other elements into another crystal's structure, and relaxing or resizing it with learned potentials"}, "ground_state": {"method": "r²SCAN", "program": "dft", "energy_above_hull_meV_per_atom": 0, "magnetic_order": "none"}, "notes_on_the_results": {"notes": ["At Lu, Rh1 and Rh2, a coarser mesh of k-points may change the gradient by up to a quarter, or by 0.04 × 10²¹ V/m² where it is small."]}, "run_times": {"this_property": ["r²SCAN single point with electric field gradients (8 atoms, 2,916 k-points): 14 s on 16 vCPUs (Intel Xeon).", "r²SCAN single point with electric field gradients (8 atoms, 1,372 k-points): 51 s on 4 vCPUs (Intel Xeon).", "Together these used 7.1 vCPU-minutes."]}}